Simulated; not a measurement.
{"series": "AlN with n Mg on cation sites and n Zr on cation sites, in a cell of 48 formula units, as a film at -3% strain", "what_changes": "the number n", "about": "These values are gathered from the members' own records, and the series may have further members that aren't given here. A pair of members is compared in the methods that have both. The methods disagree on it if two put it in opposite orders, each by more than any stated margin, and it's otherwise too close to tell if one is within that margin. Signs are counted likewise. A percentage is null where the mean size is within the margin. Agreement between methods doesn't show that they're right.", "quantities": [{"quantity": "the wurtzite phase's gap, in eV", "methods_and_checks": ["DFT, from structures that the learned potential PET-MAD proposed. Each semilocal functional has its own relaxations, and any other method is a single point on those of r²SCAN+rVV10. A film is a bulk cell, strained from its own composition's stress-free wurtzite phase. The gap counts a defect's level. The nearest checks against measurements follow. The HSE06 gap, against AlScN, AlBN, AlYN and ZnMgO films: 12% off on 13 values (mark 10%); the changes are 39% off; 7 of 8 go the right way. This missed our marks."], "members": [{"member": "n = 0 (Al48N48)", "r²SCAN+rVV10": 5.31, "r²SCAN": 5.32, "PBEsol": 4.49, "LDA": 4.72, "HSE06": 6.08, "G₀W₀@r²SCAN": 6.89}, {"member": "n = 4 (Al40Mg4Zr4N48)", "r²SCAN+rVV10": 2.99, "r²SCAN": 3.0, "PBEsol": 2.57, "LDA": 2.57, "HSE06": 3.77}, {"member": "n = 8 (Al32Mg8Zr8N48)", "r²SCAN+rVV10": 2.41, "r²SCAN": 2.42, "PBEsol": 2.04, "LDA": 2.03, "HSE06": 3.17}], "agreement": {"margin": 0.03, "all methods": {"on_each_member's_sign": {"agree": 3, "disagree": 0}, "on_each_pair's_order": {"agree": 3, "disagree": 0}}, "r²SCAN against r²SCAN+rVV10": {"on_each_member's_sign": {"agree": 3, "disagree": 0}, "on_each_pair's_order": {"agree": 3, "disagree": 0}, "mean_difference": 0.01, "mean_absolute_difference_as_percent_of_the_mean_size": 0.3, "mean_absolute_difference_in_changes_between_members_as_percent_of_their_mean_size": 0.0}, "PBEsol against r²SCAN+rVV10": {"on_each_member's_sign": {"agree": 3, "disagree": 0}, "on_each_pair's_order": {"agree": 3, "disagree": 0}, "mean_difference": -0.537, "mean_absolute_difference_as_percent_of_the_mean_size": 15.0, "mean_absolute_difference_in_changes_between_members_as_percent_of_their_mean_size": 15.5}, "LDA against r²SCAN+rVV10": {"on_each_member's_sign": {"agree": 3, "disagree": 0}, "on_each_pair's_order": {"agree": 3, "disagree": 0}, "mean_difference": -0.463, "mean_absolute_difference_as_percent_of_the_mean_size": 13.0, "mean_absolute_difference_in_changes_between_members_as_percent_of_their_mean_size": 7.2}, "HSE06 against r²SCAN+rVV10": {"on_each_member's_sign": {"agree": 3, "disagree": 0}, "on_each_pair's_order": {"agree": 3, "disagree": 0}, "mean_difference": 0.77, "mean_absolute_difference_as_percent_of_the_mean_size": 21.6, "mean_absolute_difference_in_changes_between_members_as_percent_of_their_mean_size": 0.7}}}, {"quantity": "the barrier to uniform reversal by the layered hexagonal structure, in meV per formula unit", "methods_and_checks": ["DFT, from structures that the learned potential PET-MAD proposed. Each semilocal functional has its own relaxations, and any other method is a single point on those of r²SCAN+rVV10. A film is a bulk cell, strained from its own composition's stress-free wurtzite phase. A barrier is its top over the starting state, so it leaves out the larger climb from any lower structure on the way. Barriers have no measured values. The nearest checks against measurements follow, for r²SCAN+rVV10. The steepest slope of a uniform reversal's energy against its polarisation, in stress-free cells, against alloy films' coercive fields: 4.0 times as large on 9 values (mark 50%). This missed our marks. In clamped AlScN it's 6 times. Films switch by nuclei and moving walls. That slope's relative changes, against those of coercive fields: the changes are 39% off; 12 of 14 go the right way. This met our marks."], "members": [{"member": "n = 0 (Al48N48)", "r²SCAN+rVV10": 707.7, "r²SCAN": 707.1, "PBEsol": 664.0, "LDA": 685.1, "HSE06": 700.5, "RPA@r²SCAN": 699.9}, {"member": "n = 4 (Al40Mg4Zr4N48)", "r²SCAN+rVV10": 557.3, "r²SCAN": 555.8, "PBEsol": 519.8, "LDA": 533.8, "HSE06": 547.9}, {"member": "n = 8 (Al32Mg8Zr8N48)", "r²SCAN+rVV10": 476.4, "r²SCAN": 478.6, "PBEsol": 436.0, "LDA": 442.8, "HSE06": 466.3}], "agreement": {"margin": 2.0, "all methods": {"on_each_member's_sign": {"agree": 3, "disagree": 0}, "on_each_pair's_order": {"agree": 3, "disagree": 0}}, "r²SCAN against r²SCAN+rVV10": {"on_each_member's_sign": {"agree": 3, "disagree": 0}, "on_each_pair's_order": {"agree": 3, "disagree": 0}, "mean_difference": 0.0333, "mean_absolute_difference_as_percent_of_the_mean_size": 0.2, "mean_absolute_difference_in_changes_between_members_as_percent_of_their_mean_size": 1.6}, "PBEsol against r²SCAN+rVV10": {"on_each_member's_sign": {"agree": 3, "disagree": 0}, "on_each_pair's_order": {"agree": 3, "disagree": 0}, "mean_difference": -40.5, "mean_absolute_difference_as_percent_of_the_mean_size": 7.0, "mean_absolute_difference_in_changes_between_members_as_percent_of_their_mean_size": 2.7}, "LDA against r²SCAN+rVV10": {"on_each_member's_sign": {"agree": 3, "disagree": 0}, "on_each_pair's_order": {"agree": 3, "disagree": 0}, "mean_difference": -26.6, "mean_absolute_difference_as_percent_of_the_mean_size": 4.6, "mean_absolute_difference_in_changes_between_members_as_percent_of_their_mean_size": 4.8}, "HSE06 against r²SCAN+rVV10": {"on_each_member's_sign": {"agree": 3, "disagree": 0}, "on_each_pair's_order": {"agree": 3, "disagree": 0}, "mean_difference": -8.9, "mean_absolute_difference_as_percent_of_the_mean_size": 1.5, "mean_absolute_difference_in_changes_between_members_as_percent_of_their_mean_size": 1.3}}}, {"quantity": "the barrier on the lowest free path found, in meV per formula unit", "methods_and_checks": ["DFT, from structures that the learned potential PET-MAD proposed. Each semilocal functional has its own relaxations, and any other method is a single point on those of r²SCAN+rVV10. A film is a bulk cell, strained from its own composition's stress-free wurtzite phase. A barrier is its top over the starting state, so it leaves out the larger climb from any lower structure on the way. On a free path the rows of atoms needn't reverse in step, so its barrier depends on the cell's size. The main method is r²SCAN+rVV10. The other methods have only the saddle that is highest in the main one. Barriers have no measured values. The nearest checks against measurements follow, for r²SCAN+rVV10. The steepest slope of a uniform reversal's energy against its polarisation, in stress-free cells, against alloy films' coercive fields: 4.0 times as large on 9 values (mark 50%). This missed our marks. In clamped AlScN it's 6 times. Films switch by nuclei and moving walls. That slope's relative changes, against those of coercive fields: the changes are 39% off; 12 of 14 go the right way. This met our marks."], "members": [{"member": "n = 0 (Al48N48)", "r²SCAN+rVV10": 110.5, "r²SCAN": 105.8, "PBEsol": 108.6, "LDA": 113.0, "HSE06": 106.9}, {"member": "n = 4 (Al40Mg4Zr4N48)", "r²SCAN+rVV10": 90.6, "r²SCAN": 86.5, "PBEsol": 88.8, "LDA": 92.1, "HSE06": 86.3}, {"member": "n = 8 (Al32Mg8Zr8N48)", "r²SCAN+rVV10": 67.4, "r²SCAN": 65.2, "PBEsol": 65.2, "LDA": 66.8, "HSE06": 65.6}], "agreement": {"margin": 2.0, "all methods": {"on_each_member's_sign": {"agree": 3, "disagree": 0}, "on_each_pair's_order": {"agree": 3, "disagree": 0}}, "r²SCAN against r²SCAN+rVV10": {"on_each_member's_sign": {"agree": 3, "disagree": 0}, "on_each_pair's_order": {"agree": 3, "disagree": 0}, "mean_difference": -3.67, "mean_absolute_difference_as_percent_of_the_mean_size": 4.1, "mean_absolute_difference_in_changes_between_members_as_percent_of_their_mean_size": 5.8}, "PBEsol against r²SCAN+rVV10": {"on_each_member's_sign": {"agree": 3, "disagree": 0}, "on_each_pair's_order": {"agree": 3, "disagree": 0}, "mean_difference": -1.97, "mean_absolute_difference_as_percent_of_the_mean_size": 2.2, "mean_absolute_difference_in_changes_between_members_as_percent_of_their_mean_size": 0.9}, "LDA against r²SCAN+rVV10": {"on_each_member's_sign": {"agree": 3, "disagree": 0}, "on_each_pair's_order": {"agree": 3, "disagree": 0}, "mean_difference": 1.13, "mean_absolute_difference_as_percent_of_the_mean_size": 1.7, "mean_absolute_difference_in_changes_between_members_as_percent_of_their_mean_size": 7.2}, "HSE06 against r²SCAN+rVV10": {"on_each_member's_sign": {"agree": 3, "disagree": 0}, "on_each_pair's_order": {"agree": 3, "disagree": 0}, "mean_difference": -3.23, "mean_absolute_difference_as_percent_of_the_mean_size": 3.6, "mean_absolute_difference_in_changes_between_members_as_percent_of_their_mean_size": 5.8}}}, {"quantity": "the polarisation that reverses by the layered hexagonal structure, in μC/cm²", "methods_and_checks": ["DFT, from structures that the learned potential PET-MAD proposed. Each semilocal functional has its own relaxations, and any other method is a single point on those of r²SCAN+rVV10. A film is a bulk cell, strained from its own composition's stress-free wurtzite phase. The nearest checks against measurements follow, for r²SCAN+rVV10. The polarisation, against the remanent one of AlScN, AlBN, AlYN, AlGdN, GaScN and ZnMgO films: 7% off on 15 values (mark 10%); the changes are 37% off; 6 of 6 go the right way. This met our marks."], "members": [{"member": "n = 0 (Al48N48)", "r²SCAN+rVV10": 149.8, "r²SCAN": 149.4, "PBEsol": 149.0, "LDA": 151.7}, {"member": "n = 4 (Al40Mg4Zr4N48)", "r²SCAN+rVV10": 140.4, "r²SCAN": 140.0, "PBEsol": 139.6, "LDA": 141.8}, {"member": "n = 8 (Al32Mg8Zr8N48)", "r²SCAN+rVV10": 132.7, "r²SCAN": 132.5, "PBEsol": 131.9, "LDA": 133.7}], "agreement": {"margin": 0.3, "all methods": {"on_each_member's_sign": {"agree": 3, "disagree": 0}, "on_each_pair's_order": {"agree": 3, "disagree": 0}}, "r²SCAN against r²SCAN+rVV10": {"on_each_member's_sign": {"agree": 3, "disagree": 0}, "on_each_pair's_order": {"agree": 3, "disagree": 0}, "mean_difference": -0.333, "mean_absolute_difference_as_percent_of_the_mean_size": 0.2, "mean_absolute_difference_in_changes_between_members_as_percent_of_their_mean_size": 1.2}, "PBEsol against r²SCAN+rVV10": {"on_each_member's_sign": {"agree": 3, "disagree": 0}, "on_each_pair's_order": {"agree": 3, "disagree": 0}, "mean_difference": -0.8, "mean_absolute_difference_as_percent_of_the_mean_size": 0.6, "mean_absolute_difference_in_changes_between_members_as_percent_of_their_mean_size": 0.0}, "LDA against r²SCAN+rVV10": {"on_each_member's_sign": {"agree": 3, "disagree": 0}, "on_each_pair's_order": {"agree": 3, "disagree": 0}, "mean_difference": 1.43, "mean_absolute_difference_as_percent_of_the_mean_size": 1.0, "mean_absolute_difference_in_changes_between_members_as_percent_of_their_mean_size": 5.3}}}]}